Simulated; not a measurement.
{"formula": "K6H3ClF2", "space_group": "C2/m", "property": "band gap", "method": {"name": "HSE06, without phonons or spin–orbit coupling, but for the values that name the coupling", "program": "dft"}, "notes": ["HSE06's band edges were sought on its k-mesh, at points where the ground state's bands lie at or near their edges, and where its own levels pointed to a narrower gap. So a place that symmetry doesn't fix is usually taken from those bands, and is only rough.", "Coordinates of k are in the reciprocal axes of the conventional cell."], "structure": {"cell": {"a": 17.486, "b": 3.997, "c": 8.061, "beta": 103.18}, "sites": [["K", "4i", 0.1712, 0, 0.0727], ["K", "4i", 0.1749, 0, 0.6033], ["K", "4i", 0.4957, 0, 0.2222], ["H", "2a", 0, 0, 0], ["H", "4i", 0.333, 0, 0.6754], ["Cl", "2c", 0, 0, 0.5], ["F", "4i", 0.3298, 0, 0.1577]], "relaxed_in": "r²SCAN", "starting_structure": "a calculated one from the Alexandria database"}, "values": {"band_gap_eV": 4.64, "gap_type": "indirect", "valence_top_at": "near k = (0.83, 0.39, 0.08)", "conduction_bottom_at": "zone-boundary point k = (1, 0, −0.5)", "least_direct_gap_eV": 4.94, "least_direct_gap_at": "near k = (1.14, 0, −0.44)", "band_gap_with_spin_orbit_eV": 4.64}, "ground_state": {"method": "r²SCAN", "program": "dft", "energy_above_hull_meV_per_atom": 31, "band_gap_eV": 3.99, "magnetic_order": "none"}, "notes_on_the_results": {"notes": ["Spin–orbit coupling doesn't change the gap in r²SCAN on this structure, and so is taken not to change HSE06's."], "on_the_method": {"known_error": "In our tests on ten ionic halides to which it gave 4 to 6 eV, HSE06 was 1.1 to 2.6 eV narrower than the measured band gap."}}, "run_times": {"this_property": ["HSE06 single point with band energies (12 atoms, 25 k-points, bands at 7 k-points): 30 s on 16 vCPUs (Intel Xeon).", "r²SCAN+SOC single point with band energies (12 atoms, 36 k-points, with a search for the band edges over many further k-points): 16 s on 16 vCPUs (Intel Xeon).", "Together these used 12 vCPU-minutes.", "Of these, the runs added for a study of the band edges with spin–orbit coupling (methods run: r²SCAN+SOC) used 4.3 vCPU-minutes.", "A calculation may also rest on runs that weren't added for it."]}}